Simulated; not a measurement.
{"formula": "CuBr", "space_group": "F-43m", "property": "relaxed structure and ground state", "method": {"name": "r²SCAN", "program": "VASP 6.6.1", "in_general": "The crystal is relaxed with density functional theory in VASP, a plane-wave PAW code, using r²SCAN, a meta-GGA functional, with spin. DFT starts from a learned potential's guess (PET-MAD or PET-OMat) where that lies near the starting structure, and from the starting structure too where the guess goes far. A few collinear magnetic orders are tried wherever a moment survives, and the relaxation keeps the starting symmetry unless such an order lowers it. All this is at 0 K, for perfectly ordered crystals, without zero-point energy, spin–orbit coupling, a Hubbard U or long-range dispersion forces. VASP gives the energies, forces and stresses, and our own optimiser moves the atoms and the cell, with the stress corrected for the finite cutoff.", "caveats": ["r²SCAN binds monovalent Cu in halides too weakly against divalent Cu and the metal, by 0.3 to 0.5 eV for each Cu atom in our tests against measurement. So it makes the real CuCl, CuBr and CuI unstable, and halides with less Cu too stable."]}, "notes": ["r²SCAN binds monovalent Cu in halides too weakly against divalent Cu and the metal, by 0.3 to 0.5 eV for each Cu atom in our tests against measurement. So it makes the real CuCl, CuBr and CuI unstable, and halides with less Cu too stable."], "structure": {"cell": {"a": 5.651}, "sites": [["Cu", "4a", 0, 0, 0], ["Br", "4c", 0.25, 0.25, 0.25]], "relaxed_in": "r²SCAN", "starting_structure": "a measured one from the Crystallography Open Database", "before_relaxation": {"space_group": "F-43m", "cell": {"a": 5.695}, "sites": [["Cu", "4a", 0, 0, 0], ["Br", "4c", 0.25, 0.25, 0.25]]}}, "values": {"volume_Å3_per_atom": 22.55, "density_g_per_cm3": 5.28, "formation_energy_eV_per_atom": -0.335, "cohesive_energy_eV_per_atom": 2.94, "band_gap_eV": 0.88, "least_direct_gap_eV": 0.88, "magnetic_order": "none"}, "measured": ["Measured at an unlisted temperature: a = 5.695 Å (Hull and Keen, Physical Review B, 1994; COD 9013929). The relaxed volume is 2.3% smaller."], "notes_on_the_results": {"notes": ["Relaxed CuBr: space group F-43m, 2 atoms in the primitive cell, 22.55 Å³ per atom, 5.28 g/cm³", "Neighbours: Cu has 4 Br at 2.45 Å [CuBr₄ tetrahedron]. Br has 4 Cu at 2.45 Å. The shortest Cu–Cu distance is 4.00 Å.", "Formation energy: −0.335 eV per atom, from fcc Cu (space group Fm-3m) and solid Br₂ (space group Cmce).", "Magnetism: no moments. No lower state came from starting with parallel or opposed spins.", "Band gap (r²SCAN): 0.88 eV, direct, at Γ."]}, "run_times": {"this_calculation": ["VASP, r²SCAN single point, 5 runs: from 12 s (2 atoms, 432 k-points) to 52 s (4 atoms, 108 k-points, spin-polarised, light settings) on 4 vCPUs, summing to 1.8 min.", "The learned potential PET-OMat, finite-difference Hessian to precondition DFT's relaxation (2 atoms): 9 s on 4 vCPUs (AMD EPYC).", "VASP, r²SCAN relaxation (2 atoms, 6×6×6 k-mesh, 3 steps): 31 s on 4 vCPUs (AMD EPYC).", "VASP, r²SCAN single point with band energies (2 atoms, 432 k-points, bands at 110 k-points): 22 s on 4 vCPUs (AMD EPYC).", "Together these used 11 vCPU-minutes."]}}